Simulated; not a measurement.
{"formula": "EuAg5", "space_group": "P6/mmm", "property": "plasma frequency and Fermi velocity", "method": {"name": "r²SCAN", "program": "The DFT code and BoltzTraP2 26.3.1", "known_error": "In our tests on 28 metals, its plasma frequencies missed the measured ones by 13% in the median and were mostly too high, most of all in the magnets Fe and FeSn, at 1.7 and 2.6 times the measured."}, "notes": ["BoltzTraP2 interpolated the bands from 2040 irreducible k-points. The sums over the Fermi surface are at 300 K, without spin–orbit coupling. The plasma frequency is Drude's, unscreened. All electrons are taken to have one mean free path λ, which isn't calculated. Correlations that make electrons heavier are left out.", "These are the figures of the magnetic order that is given, and can change much with that order.", "The remaining notes are on the crystal's structure and ground state.", "r²SCAN puts Eu's filled 4f levels too high, which narrows the gap of a compound of divalent Eu or closes it, and its volume can be 5% too small.", "r²SCAN can choose the wrong magnetic order in a metal."], "values": {"plasma_frequency_eV": 5.73, "rms_fermi_velocity_1e5_m_per_s": 7.39, "resistivity_times_mean_free_path_1e-16_ohm_m2": 12.6, "lowest_plasma_frequency_eV": 4.75, "highest_plasma_frequency_eV": 7.3, "resistivity_times_mean_free_path_along_best_axis_1e-16_ohm_m2": 8.56, "resistivity_times_mean_free_path_along_worst_axis_1e-16_ohm_m2": 16.5, "spin_polarisation_of_current_percent": -14}, "structure": {"cell": {"a": 5.635, "c": 4.629}, "sites": [["Eu", "1a", 0, 0, 0], ["Ag", "2c", "1/3", "2/3", 0], ["Ag", "3g", 0.5, 0, 0.5]], "relaxed_in": "r²SCAN", "starting_structure": "a measured one from the Crystallography Open Database"}, "ground_state": {"method": "r²SCAN", "program": "dft", "energy_above_hull_meV_per_atom": 0, "magnetic_order": "ferromagnetic"}, "notes_on_the_results": {"notes": ["The plasma frequency is 4.75 eV in the ab plane and 7.30 along c, with a root mean square of 5.73.", "The resistivity times λ is 16.5 × 10⁻¹⁶ Ω m² in the ab plane and 8.56 along c, with a harmonic mean of 12.6.", "The mean plasma frequency is 3.76 eV for the majority spin and 4.32 eV for the minority spin, which add in squares. In these sums the two spins have 0.33 and 0.15 states per eV and atom, with root-mean-square velocities of 5.87 and 9.93 × 10⁵ m/s. With one relaxation time, the current's spin polarisation is 14%, in favour of the minority spin."]}, "run_times": {"this_property": ["r²SCAN single point with band energies, 13 runs (6 atoms, 1,200 k-points, spin-polarised): from 13 s (bands at 60 k-points) to 30 s (bands at 320 k-points) on 16 vCPUs (AMD EPYC), summing to 4.5 min.", "BoltzTraP2, band interpolation and Boltzmann transport, 5 runs (6 atoms, 16 bands): from 29 s (330 irreducible k-points) to 58 s (2,040 irreducible k-points) on 4 vCPUs (AMD EPYC), summing to 3.5 min.", "Together these used 87 vCPU-minutes."]}}